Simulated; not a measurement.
{"formula": "NaCaCrH6", "space_group": "F-43m", "property": "effective masses", "method": {"name": "r²SCAN without spin–orbit coupling or phonons, as the bare bands' conductivity masses, averaged over each edge's carriers at 300 K", "program": "The DFT code and BoltzTraP2 26.3.1", "known_error": "We have no test on magnets or on bands as narrow as its holes', whose masses depend strongly on the functional, and whose real carriers often hop as small polarons."}, "notes": ["The distance to the next band is the least at one k-point, among the states within 0.1 eV of the edge.", "The masses are averaged over magnetic domains.", "The moments are held in their order, which a real crystal may have lost at 300 K. Another order, even of nearly the same energy, can halve or double a heavy mass.", "Values are capped at 50 mₑ. A heavier mass is only rough, and the interpolation's noise can make it far too light.", "The magnetic cell is 4 times as large as the crystal's primitive cell. That folds the bands, so the next band can be the same one, brought from another wavevector.", "The remaining notes are on the crystal's structure and ground state.", "r²SCAN can choose the wrong magnetic order, or give one to a crystal that really has none."], "caution": "Some of these results are doubtful; see the notes after them.", "structure": {"cell": {"a": 7.234}, "sites": [["Na", "4a", 0, 0, 0], ["Ca", "4b", 0.5, 0.5, 0.5], ["Cr", "4c", 0.25, 0.25, 0.25], ["H", "24g", 0.0146, 0.25, 0.25]], "relaxed_in": "r²SCAN", "starting_structure": "a calculated one, made by putting other elements into a structure from the Materials Project or the Crystallography Open Database and relaxing it with the learned potential PET-OMat"}, "values": {"electron_mass_mₑ": 1.9, "electron_density_of_states_mass_mₑ": 3.3, "effective_density_of_conduction_states_at_300_K_per_cm3": 1.5e+20, "distance_to_the_next_conduction_band_of_its_spin_eV": 0.0, "hole_mass_mₑ": "over 50", "hole_density_of_states_mass_mₑ": 46, "effective_density_of_valence_states_at_300_K_per_cm3": 7.9e+21, "distance_to_the_next_valence_band_of_its_spin_eV": 0.0}, "ground_state": {"method": "r²SCAN", "program": "dft", "energy_above_hull_meV_per_atom": 0, "magnetic_order": "antiferromagnetic"}, "notes_on_the_results": {"notes": ["Two bands of one spin meet at the conduction bottom, to within 5 meV.", "Holes: 110 mₑ in all directions. Their density-of-states mass, with all bands and valleys, is 46.3 mₑ. At the edge's own wavevector, the next band of its spin lies 0.03 eV lower. Among the states within 0.1 eV of the edge, that vertical distance falls to zero.", "HSE06 puts a band edge in another valley, so the masses may differ from these.", "The remaining notes are on the crystal's structure and ground state.", "Without a U, the gap in r²SCAN of a compound with moments on an open d shell can be several times too narrow."]}, "run_times": {"this_property": ["r²SCAN single point with band energies, 7 runs (36 atoms, 128 k-points, spin-polarised): from 20 s (bands at 20 k-points) to 3.1 min (bands at 320 k-points) on 16 vCPUs (Intel Xeon), summing to 9.9 min.", "BoltzTraP2, band interpolation and Boltzmann transport (36 atoms, 28 bands, 256 irreducible k-points): 15 s on 4 vCPUs (AMD EPYC).", "Together these used 2.7 vCPU-hours."]}}